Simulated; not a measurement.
{"formula": "RbNdMo2O8", "space_group": "Pbcn", "property": "point defect", "of": {"defect": "O vacancy", "site": ["O", "8d", 0.1034, 0.3156, 0.9748]}, "method": {"name": "r²SCAN supercell at one k-point, searched from several starting structures in PBEsol, corrected for its size, and set against HSE06's band edges", "program": "VASP 6.6.1, with our DFT code for the band edges and the permittivity, and pydefect 0.10.1 for the correction", "known_error": "Seven anion vacancies' levels were 0.6 eV from measured ones on average; formation energies were 0.5 eV off for Schottky and Frenkel pairs, nearly all in halides, and a like calculation of neutral oxygen vacancies was 0.8 eV off."}, "notes": ["The remaining notes are on the crystal's structure and ground state.", "Nd is calculated as trivalent, with its 4f electrons held in the core, so their moment and levels are left out. Its PAW file is pslibrary's, regenerated with an added f projector that was set by agreement with VASP.", "The gap in r²SCAN is usually too narrow, but the 4f levels that are left out, above all Pr's and Tb's, can really lie inside a wide gap, and make the real one narrower still."], "caution": "Some of these results are doubtful; see the notes after them.", "values": {"stable_charges": null, "transition_levels": null, "formation_energy_with_fermi_level_at_valence_band_top_eV": null, "formation_energy_with_fermi_level_in_mid_gap_eV": null}, "structure": {"cell": {"a": 5.184, "b": 19.056, "c": 8.261}, "sites": [["Rb", "4c", 0, 0.2299, 0.25], ["Nd", "4c", 0, 0.9933, 0.25], ["Mo", "8d", 0.0197, 0.3995, 0.5158], ["O", "8d", 0.1034, 0.3156, 0.9748], ["O", "8d", 0.2348, 0.4091, 0.683], ["O", "8d", 0.2205, 0.4015, 0.3431], ["O", "8d", 0.2452, 0.4629, 0.0011]], "relaxed_in": "r²SCAN", "starting_structure": "a measured one from the Crystallography Open Database"}, "ground_state": {"method": "r²SCAN", "program": "our DFT code", "energy_above_hull_meV_per_atom": 0, "magnetic_order_without_4f_moments": "none"}, "notes_on_the_results": {"notes": ["Charges from +2 to −2 were calculated, in a supercell of 96 atoms whose images lie 9.8 Å apart. There, at one mean-value k-point, away from Γ, VASP relaxed eleven defect structures with PBEsol, and then, with r²SCAN, the best at each charge that the defect held. A relaxation stops, often at its first step in the second functional, once it is predicted to gain under 4 meV more in the first or 8 meV in the second, and that gain is counted. One that runs out of steps may have up to 50 meV left. The size correction (after Kumagai and Oba) uses a static permittivity taken as 6.3 to 10.4 by axis. In our DFT code's perturbation theory with r²SCAN a polar vibration is too near zero in frequency to fix the permittivity, and that vibration is taken as real and very soft. Of three sites it is on the one that is lowest at a charge of +2, by 0.28 and 0.68 eV in PBEsol. Its other charges were started only there, and on another site its levels may differ. Of the four sites that O has, only three were calculated.", "The band edges are HSE06's, by our DFT code, 5.1 eV apart. Aligned by the mean electrostatic potential, HSE06's valence-band top lies 0.70 eV below r²SCAN's, and its conduction-band bottom 0.36 eV above r²SCAN's, whose gap is 4.07 eV with the supercell's settings. The 4f electrons of Nd are held in the core, so any band edge, level or trapping that they would bring is left out. Unless it is said below, a deep level stays put while those edges move, so its depth changes by that edge's shift.", "The defect's levels aren't settled, since at a charge of −1 a run didn't finish or didn't settle.", "The study goes on without counting those runs of the defect, so none of the numbers below is settled. As the Fermi level rises through the gap, the defect's charge goes from +2 to +1, then 0, then −1. (+2/+1) lies 2.76 eV above the valence-band top and 2.37 eV below the conduction-band bottom. (+1/0) lies 3.76 eV above the valence-band top and 1.37 eV below the conduction-band bottom. (0/−1) lies 4.72 eV above the valence-band top and 0.42 eV below the conduction-band bottom.", "At a charge of +2, its nearest Mo (at first 1.72 Å away) moves about 0.75 Å outwards. At a charge of +1, with one unpaired electron and 78% of the atoms' spin on one Mo, its nearest Mo (at first 1.72 Å away) moves about 0.6 Å outwards. At a charge of 0, its nearest Mo (at first 1.72 Å away) moves about 0.05 Å outwards. At a charge of −1, with one unpaired electron and 55% of the atoms' spin on one Mo, its nearest Mo (at first 1.72 Å away) moves about 0.1 Å outwards.", "Formation energy, not settled: 0.74 eV with the Fermi level in mid-gap (−4.39 eV at the valence-band top and 1.71 eV at the conduction-band bottom), under the conditions of growth that favour the defect most, with a chemical potential, counted from the element at 0 K, of −2.99 eV for O, in equilibrium with solid Rb₂MoO₄ from the Materials Project, solid NdMo₅O₈ and solid Nd₅Mo₂O₁₂ (structure by analogy). Under the conditions that favour it least, it costs 1.89 eV more. Where the energy is below zero, the defect would form until it had moved the Fermi level.", "At a charge of +1 the defect can capture a hole from the valence-band top, which frees 2.76 eV. Its luminescence isn't settled, since its levels aren't, so these numbers are only for information. The atoms then move, by 5.8 amu^½ Å in mass-weighted distance, and give 1.16 eV to phonons, so the emission peaks at 1.59 eV. Of that relaxation, 0.29 eV is the correction for the cell's size, mostly for the ions' polarisation beyond it. The motion and its forces are only those within the cell. By the forces that set off that motion, the phonons' mean energy is 63 meV, and so the Huang–Rhys factor is 18. That makes the band 0.64 eV wide at half its height in the cold, and 0.70 eV at 300 K. The two states' parabolas cross 0.55 eV up, which is the classical barrier to capture without light. Any error in HSE06's gap passes into these energies.", "At a charge of −1 at least one starting structure didn't settle, or rearranged the whole cell, and is left out."]}, "run_times": {"this_property": ["Our DFT code, r²SCAN single point (48 atoms, 12 k-points): 31 s on 4 vCPUs (AMD EPYC).", "Our DFT code, HSE06 single point with band energies (48 atoms, 8 k-points, bands at 1 k-point): 2.8 min on 32 vCPUs (AMD EPYC).", "Our DFT code, r²SCAN single point with band energies (48 atoms, 24 k-points, bands at 4 k-points): 17 s on 16 vCPUs (AMD EPYC).", "Our DFT code, r²SCAN DFPT Γ-point phonons, permittivity and Born charges with their ground state (48 atoms, 12 k-points): 29 min on 16 vCPUs (AMD EPYC).", "pydefect, finite-size charge corrections, 15 runs: 2 to 4 s each on 4 vCPUs, summing to 37 s.", "Its runs, timed or not, include those on the perfect crystal, and any on an element, but not those behind its hull of competing phases."]}}